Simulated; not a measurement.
{"material": "amorphous SiO₂/largely crystalline HfO₂ with an oxide layer of Ga, at 10.9×10¹⁴ cations/cm²", "family": "thinner and thicker dipole layers between amorphous silica and largely crystalline hafnia", "design": {"dopant": "Ga", "codopant": null, "share": 50, "cations": 12}, "added_cations_1e14_per_cm2": {"Ga": 10.88}, "method": "Learned potentials made this structure. NEP89 quenched the two films, and PET-MAD relaxed them, and then, with every mass set to 25 u, melted the middle of the stack at 5000 K, held it at 3200 K for 4.5 ps, cooled it to 1400 K in 9 ps and then to 100 K, and relaxed it. r²SCAN at 500 eV (PAW, Γ point, dipole correction) then relaxed it for up to 12 steps, towards 0.12 eV/Å. Atoms tagged 0 stayed where the potentials put them, and those tagged 2 moved as one body. The undoped stacks' and crystalline oxides' values were calculated beforehand in the DFT code, with the same PAW files. A threshold shift is the vacuum step of a blank, which is the same stack with a layer of HfO₂, less this stack's. The blank's layer has as many cations as this one. What HSE06 adds to the blank is taken from a blank with eight. No cell was tested for whether bonds still join the silica to the hafnia.", "check_against_measurements": "At this dose the method failed its check. With La, Al and Y, mean shifts from the blank were 0.37 V off, where predicting no shift gives 0.29, though the three came out in the measured order. From the stack with no layer, which wasn't the check's zero, they were 0.20 V off. The measured values were interpolated or scaled from other doses, and the other elements and quantities are unchecked at this one. No measured shift was compared for Ga.", "limits": "There is no silicon channel, gate metal or fixed charge, and the layer was put at the interface by hand. The potentials have no explicit long-range electrostatics. PET-MAD's energies favour large dipoles more than r²SCAN's do, so it probably exaggerates differences between layers. The slab's free faces can set its gap. The melt's height is fixed by an assumed volume for each oxide, which the added thickness mostly repeats.", "note": "This is one small glass. Its step scatters from glass to glass by 0.6 to 1.2 V, depending on the layer, so only the mean of many is a prediction. A state's shares are as the DFT code divides it among the atoms, and another division would give other shares.", "zero_of_the_shifts": "The blank only adds HfO₂ to HfO₂, which should shift nothing, yet its vacuum step lies 0.41 ± 0.05 V from that of the stack with no layer, for an unknown cause. So the zero of these shifts is unsure by about that much, and those from the blank were mostly more negative than the measured ones.", "threshold_shift_of_all_cells_V": {"mean": 0.132, "standard_error": 0.076, "cells": 128, "mean_from_the_stack_with_no_layer": 0.542}, "r2SCAN": {"vacuum_step_hafnia_less_silica_eV": -2.278, "slab_gap_eV": 3.137, "highest_filled_state_shares": {"O": 0.96, "Si": 0.03, "Hf": 0.0, "Ga": 0.01}, "lowest_empty_state_shares": {"O": 0.57, "Si": 0.05, "Hf": 0.05, "Ga": 0.32}, "threshold_shift_V": 0.232, "largest_force_left_eV_per_angstrom": 0.109, "dopants": {"Ga": {"effective_coordination_number": 4.05, "oxygen_bond_angstrom": 1.869, "share_of_its_oxygens_on_Si": 0.53, "share_of_its_oxygens_on_Hf": 0.36}}, "Si_O_Si_bridges": 39, "oxygens_on_one_Si": 18, "O_O_bonds": 0}, "structure_from_the_learned_potentials": {"cell_angstrom": [10.5, 10.5, 30.0], "elements": "O O O O Si O O Si O O O Si O O Si O O Si O O O O O O O O O O Si O Si O Si O O Si O Si O O O O Si O Si O O Si O O Si Si Si O O Si O O O O O Si Si O Si Si O Si Si Si O O O O O O O O O O Hf Hf Hf Hf Hf O Hf O O Hf Hf O O O O O O O O Hf O O O Hf Hf O Hf O O Hf Hf O Hf O O Hf O O O O O O Hf O O Hf Hf Hf O O Hf Hf Hf O Hf O O O O O O O O O O O O Ga O Ga O O O O Ga Ga Ga O O O O Ga Ga Ga Ga O O O Ga Ga Ga O O O", "tags": "010000101011000010001100101101100111011101101010101010001111111000110110212121212221211122121222221122121221111222212111122112112111222211111221111111111111111111111111111111", "positions_angstrom": [[1.927, 1.31, 7.893], [7.124, 8.094, 18.559], [3.949, 4.829, 6.121], [0.362, 1.265, 5.772], [1.901, 1.433, 6.26], [4.692, 8.739, 5.637], [2.558, 3.731, 10.626], [2.369, 4.428, 6.251], [0.79, 0.276, 18.702], [0.579, 6.617, 7.695], [0.572, 3.859, 12.238], [8.067, 1.56, 12.726], [9.398, 4.539, 7.472], [5.057, 4.369, 8.322], [8.849, 8.543, 6.317], [2.846, 0.21, 5.745], [4.739, 2.116, 14.922], [0.757, 1.27, 9.009], [10.086, 7.746, 5.596], [2.122, 8.178, 6.116], [8.938, 8.736, 13.746], [7.632, 6.802, 15.514], [7.41, 8.107, 5.684], [7.438, 3.297, 8.698], [5.117, 3.352, 10.61], [5.612, 6.641, 6.931], [4.804, 7.917, 9.77], [1.154, 9.293, 12.283], [5.364, 5.053, 6.891], [10.33, 4.75, 14.936], [3.926, 4.195, 11.321], [6.166, 9.104, 7.755], [8.04, 3.655, 7.221], [3.936, 3.838, 12.935], [0.262, 5.011, 9.825], [8.803, 8.452, 9.497], [9.86, 1.13, 8.204], [1.38, 7.538, 16.158], [8.146, 9.949, 9.708], [0.442, 2.46, 10.008], [2.357, 2.89, 5.698], [10.287, 8.402, 10.122], [6.287, 7.105, 14.55], [6.804, 4.389, 6.41], [3.547, 3.058, 14.291], [1.598, 4.3, 7.707], [5.93, 0.18, 16.564], [5.981, 8.136, 6.448], [7.953, 7.42, 10.346], [1.528, 5.65, 5.497], [6.933, 10.427, 10.642], [9.491, 1.085, 6.617], [6.182, 4.015, 9.535], [8.904, 10.156, 6.166], [3.611, 9.394, 7.943], [0.962, 7.053, 6.178], [3.85, 10.018, 14.425], [2.321, 7.965, 10.416], [6.371, 8.771, 14.418], [1.242, 10.491, 9.908], [6.97, 5.011, 10.496], [7.488, 9.414, 13.417], [3.771, 7.415, 10.923], [8.875, 8.168, 7.891], [4.966, 9.235, 8.834], [0.256, 5.11, 8.21], [2.253, 2.795, 20.409], [0.959, 3.806, 10.701], [3.306, 9.262, 6.344], [1.141, 9.063, 10.67], [5.508, 10.411, 9.854], [8.444, 2.309, 6.397], [2.472, 6.635, 24.441], [2.236, 8.128, 20.108], [2.468, 1.386, 24.444], [5.867, 2.82, 20.435], [5.97, 9.075, 24.5], [9.822, 2.807, 20.112], [4.217, 1.425, 22.49], [2.892, 0.707, 16.859], [9.471, 5.264, 22.97], [4.221, 2.678, 24.074], [0.722, 7.927, 24.072], [9.605, 4.469, 18.961], [7.719, 7.928, 24.071], [9.421, 8.069, 20.326], [0.574, 7.083, 20.497], [9.4, 0.441, 20.918], [7.72, 1.428, 22.489], [0.721, 2.677, 24.072], [0.637, 1.342, 20.422], [2.471, 9.076, 24.503], [9.087, 1.471, 16.687], [0.722, 4.149, 22.684], [0.716, 1.426, 22.488], [2.471, 3.826, 24.501], [9.469, 6.632, 24.442], [7.718, 6.677, 22.487], [2.598, 5.558, 20.876], [2.638, 9.679, 18.813], [5.969, 6.634, 24.442], [9.471, 3.823, 24.495], [0.662, 10.405, 15.041], [2.473, 0.014, 22.975], [10.309, 10.467, 16.93], [5.97, 1.385, 24.444], [5.97, 5.264, 22.971], [5.709, 5.21, 16.951], [9.35, 5.47, 20.793], [7.724, 6.975, 20.254], [4.162, 1.792, 20.429], [7.72, 9.4, 22.684], [5.97, 0.014, 22.974], [9.471, 9.072, 24.495], [5.971, 3.826, 24.498], [7.773, 1.846, 20.375], [4.218, 6.675, 22.485], [4.717, 6.984, 15.098], [5.972, 8.125, 20.746], [2.521, 0.234, 20.73], [8.485, 6.057, 18.356], [4.22, 4.148, 22.684], [4.22, 7.926, 24.072], [0.887, 3.744, 17.693], [3.886, 5.666, 18.67], [7.721, 2.678, 24.072], [5.978, 9.572, 19.301], [5.83, 4.195, 18.66], [4.22, 9.398, 22.685], [4.308, 8.452, 18.777], [2.369, 4.401, 19.173], [4.238, 6.943, 20.262], [9.472, 0.014, 22.972], [0.724, 9.4, 22.685], [2.471, 5.263, 22.971], [7.72, 4.15, 22.683], [3.965, 3.092, 18.58], [6.5, 6.482, 13.118], [6.071, 2.567, 17.355], [5.942, 0.328, 20.917], [2.184, 6.15, 16.6], [9.471, 1.382, 24.444], [0.72, 6.675, 22.487], [0.759, 5.759, 19.049], [9.059, 5.872, 12.891], [10.299, 7.156, 15.988], [7.192, 0.538, 13.878], [7.369, 1.285, 17.157], [7.204, 1.379, 11.358], [2.42, 0.546, 15.083], [1.949, 7.892, 14.698], [3.128, 4.17, 15.493], [3.954, 5.809, 11.098], [6.931, 9.383, 11.926], [3.566, 8.217, 13.998], [1.271, 4.475, 16.034], [4.494, 1.594, 17.241], [1.53, 8.725, 17.259], [2.235, 2.12, 14.189], [5.974, 5.608, 20.371], [4.119, 8.082, 12.341], [10.424, 9.917, 13.392], [8.264, 7.516, 17.219], [5.455, 0.373, 14.814], [9.32, 6.628, 14.536], [9.407, 0.702, 12.632], [8.966, 9.16, 16.938], [7.449, 0.565, 18.881], [9.69, 4.125, 13.291], [7.594, 6.229, 11.633], [4.073, 5.697, 16.436], [7.777, 3.537, 18.988], [4.369, 0.48, 18.878], [8.238, 3.033, 13.275]]}, "structure_after_r2SCAN": {"cell_angstrom": [10.5, 10.5, 30.0], "elements": "O O O O Si O O Si O O O Si O O Si O O Si O O O O O O O O O O Si O Si O Si O O Si O Si O O O O Si O Si O O Si O O Si Si Si O O Si O O O O O Si Si O Si Si O Si Si Si O O O O O O O O O O Hf Hf Hf Hf Hf O Hf O O Hf Hf O O O O O O O O Hf O O O Hf Hf O Hf O O Hf Hf O Hf O O Hf O O O O O O Hf O O Hf Hf Hf O O Hf Hf Hf O Hf O O O O O O O O O O O O Ga O Ga O O O O Ga Ga Ga O O O O Ga Ga Ga Ga O O O Ga Ga Ga O O O", "tags": "010000101011000010001100101101100111011101101010101010001111111000110110212121212221211122121222221122121221111222212111122112112111222211111221111111111111111111111111111111", "positions_angstrom": [[1.927, 1.31, 7.893], [6.725, 8.552, 18.243], [3.949, 4.829, 6.121], [0.362, 1.265, 5.772], [1.901, 1.433, 6.26], [4.692, 8.739, 5.637], [2.495, 3.749, 10.671], [2.369, 4.428, 6.251], [0.392, 0.732, 18.409], [0.579, 6.617, 7.695], [0.409, 3.981, 12.215], [7.877, 1.764, 12.58], [9.398, 4.539, 7.472], [5.057, 4.369, 8.322], [8.849, 8.543, 6.317], [2.846, 0.21, 5.745], [4.396, 2.307, 14.892], [0.757, 1.27, 9.009], [10.086, 7.746, 5.596], [2.122, 8.178, 6.116], [8.705, 8.945, 13.644], [7.295, 7.085, 15.317], [7.41, 8.107, 5.684], [7.438, 3.297, 8.698], [5.08, 3.425, 10.608], [5.612, 6.641, 6.931], [4.739, 7.955, 9.78], [1.042, 9.389, 12.235], [5.364, 5.053, 6.891], [9.992, 5.032, 14.758], [3.876, 4.283, 11.266], [6.166, 9.104, 7.755], [8.04, 3.655, 7.221], [3.9, 4.035, 12.891], [0.228, 5.007, 9.813], [8.671, 8.546, 9.454], [9.86, 1.13, 8.204], [1.0, 7.835, 16.025], [8.089, 10.08, 9.614], [0.45, 2.425, 10.057], [2.357, 2.89, 5.698], [10.092, 8.438, 10.219], [5.946, 7.386, 14.362], [6.804, 4.389, 6.41], [3.282, 3.3, 14.168], [1.598, 4.3, 7.707], [5.622, 0.48, 16.437], [5.981, 8.136, 6.448], [7.664, 7.59, 10.208], [1.528, 5.65, 5.497], [6.858, 10.581, 10.512], [9.491, 1.085, 6.617], [6.177, 4.028, 9.521], [8.904, 10.156, 6.166], [3.611, 9.394, 7.943], [0.962, 7.053, 6.178], [3.539, 10.268, 14.23], [2.153, 7.932, 10.349], [6.092, 9.063, 14.268], [1.189, 10.444, 9.842], [6.958, 5.06, 10.447], [7.281, 9.666, 13.313], [3.632, 7.47, 10.852], [8.875, 8.168, 7.891], [4.966, 9.235, 8.834], [0.256, 5.11, 8.21], [1.856, 3.295, 20.114], [0.895, 3.816, 10.713], [3.306, 9.262, 6.344], [1.011, 9.057, 10.631], [5.428, 10.502, 9.757], [8.444, 2.309, 6.397], [2.057, 7.153, 24.13], [1.87, 8.614, 19.858], [2.053, 1.904, 24.133], [5.461, 3.305, 20.156], [5.555, 9.593, 24.188], [9.42, 3.298, 19.866], [3.802, 1.943, 22.178], [2.524, 1.029, 16.631], [9.056, 5.782, 22.658], [3.805, 3.196, 23.762], [0.306, 8.445, 23.76], [9.215, 4.938, 18.705], [7.304, 8.446, 23.76], [9.031, 8.544, 19.986], [0.188, 7.569, 20.179], [9.01, 0.93, 20.617], [7.304, 1.946, 22.178], [0.305, 3.195, 23.761], [0.24, 1.835, 20.109], [2.056, 9.594, 24.192], [8.723, 1.865, 16.355], [0.307, 4.667, 22.372], [0.301, 1.944, 22.176], [2.056, 4.345, 24.19], [9.054, 7.15, 24.13], [7.302, 7.195, 22.176], [2.169, 6.062, 20.565], [2.255, 10.157, 18.524], [5.553, 7.152, 24.13], [9.055, 4.341, 24.184], [0.362, 10.706, 14.83], [2.058, 0.532, 22.663], [9.932, 10.865, 16.652], [5.555, 1.903, 24.133], [5.555, 5.782, 22.659], [5.367, 5.555, 16.652], [8.97, 5.964, 20.507], [7.317, 7.466, 19.96], [3.759, 2.28, 20.122], [7.305, 9.919, 22.372], [5.555, 0.532, 22.663], [9.056, 9.59, 24.184], [5.556, 4.344, 24.187], [7.386, 2.319, 20.085], [3.803, 7.193, 22.173], [4.368, 7.317, 14.891], [5.572, 8.625, 20.428], [2.116, 0.737, 20.431], [8.025, 6.473, 18.117], [3.805, 4.666, 22.373], [3.805, 8.444, 23.76], [0.5, 4.123, 17.493], [3.564, 6.122, 18.41], [7.306, 3.196, 23.761], [5.599, 10.063, 18.956], [5.47, 4.634, 18.408], [3.805, 9.917, 22.374], [3.914, 8.93, 18.465], [1.989, 4.89, 18.88], [3.843, 7.456, 19.96], [9.057, 0.532, 22.661], [0.309, 9.918, 22.374], [2.056, 5.781, 22.66], [7.305, 4.668, 22.371], [3.571, 3.559, 18.269], [6.205, 6.729, 12.955], [5.709, 2.949, 17.158], [5.543, 0.816, 20.6], [1.842, 6.443, 16.414], [9.055, 1.9, 24.133], [0.304, 7.193, 22.176], [0.354, 6.243, 18.727], [8.802, 6.111, 12.731], [9.933, 7.404, 15.881], [6.945, 0.789, 13.728], [7.023, 1.713, 16.895], [7.08, 1.558, 11.178], [2.112, 0.817, 14.853], [1.566, 8.173, 14.56], [2.791, 4.446, 15.304], [3.868, 5.88, 11.009], [6.794, 9.572, 11.81], [3.15, 8.497, 13.796], [0.938, 4.778, 15.827], [4.122, 2.016, 16.942], [1.14, 9.051, 17.083], [1.982, 2.38, 13.945], [5.596, 6.087, 20.121], [3.898, 8.215, 12.245], [10.208, 10.055, 13.211], [7.901, 7.923, 16.96], [5.176, 0.525, 14.675], [8.997, 6.828, 14.405], [9.203, 0.882, 12.517], [8.614, 9.543, 16.616], [7.138, 1.007, 18.614], [9.436, 4.372, 13.09], [7.338, 6.425, 11.515], [3.723, 6.031, 16.184], [7.403, 3.975, 18.715], [3.98, 0.957, 18.599], [8.018, 3.246, 13.104]]}, "run_times": ["melt and quench of 2 cells with the learned potential PET-MAD, 64 runs (174 atoms): 2,351 to 6,699 s each on 4 vCPUs (AMD EPYC, Intel Xeon).", "r²SCAN relaxation, 128 runs (174 atoms): 99 to 1,350 s each on 16 vCPUs (AMD EPYC, Intel Xeon).", "HSE06 single point, 4 runs (174 atoms): 418 to 975 s each on 16 vCPUs (AMD EPYC, Intel Xeon)."]}